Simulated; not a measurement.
{"formula": "NaAlH3BP2O10", "space_group": "C2/c", "property": "relaxed structure and formation energy", "method": {"name": "r²SCAN", "program": "dft", "known_error": "On oxides and halides in our tests, it missed measured formation enthalpies by 0.07 eV per atom and volumes by 1% on average. Its competing phases and elements may have used one too. Put on one zero, their energies agreed within 0.13 meV per atom in nine of ten, but about one magnetic run in fifty ended in another state."}, "notes": ["The hull is built from a list of measured and predicted phases of these elements, in the same method. Most of those were relaxed by a learned potential and then loosely by DFT, which in a few left the potential's cell as it was.", "A label such as H1 counts that element's sites, in the structure's order.", "Our list of phases has no other structure of this formula, so none was compared.", "The gap in r²SCAN is typically 20 to 30% too narrow, by our tests."], "values": {"formation_energy_eV_per_atom": -2.281, "energy_above_hull_meV_per_atom": 0, "cohesive_energy_eV_per_atom": 5.23, "band_gap_eV": 6.8, "gap_is_direct": true, "least_direct_gap_eV": 6.8, "density_g_per_cm3": 2.85, "volume_Å3_per_atom": 9.25, "magnetic_order": "none", "dimensions_of_bonding": 3, "is_polar": false, "nearest_neighbours_Å": {"H–O": 0.97, "B–O": 1.46, "P–O": 1.52, "Al–O": 1.87, "Na–O": 2.46}, "neighbours": {"Na": "8 O at 2.46 to 2.68 Å", "Al": "6 O (2 at 1.87, 2 at 1.91 and 2 at 1.92 Å) [AlO₆ octahedron]", "H1": "2 O at 1.20 Å (180° apart)", "H2": "1 O at 0.97 Å, facing 1 O at 2.00 Å (O–H···O 170°)", "B": "4 O (2 at 1.46 and 2 at 1.47 Å)", "P": "4 O at 1.52 to 1.56 Å", "O1": "1 H at 0.97 Å, 1 B at 1.47 Å and 1 Al at 1.92 Å (B–O–Al 130°)", "O2": "1 B at 1.46 Å, 1 P at 1.56 Å (B–O–P 132°) and 1 Na at 2.56 Å", "O3": "1 H at 1.20 Å, 1 P at 1.55 Å and 1 Na at 2.46 Å", "O4 and O5": "1 P at 1.52 to 1.53 Å, 1 Al at 1.87 to 1.91 Å (P–O–Al 130 to 131°) and 1 Na at 2.49 to 2.68 Å"}, "shortest_distances_of_other_pairs_Å": {"Na–Al": 3.98}, "lowest_mixture_of_other_formulas": [{"formula": "NaAlP2O7", "space_group": "P2_1/c", "share_of_atoms": 0.611, "formation_energy_eV_per_atom": -2.685, "structure_is_from": "the Materials Project"}, {"formula": "H3BO3", "space_group": "P3_2", "share_of_atoms": 0.389, "formation_energy_eV_per_atom": -1.61, "structure_is_from": "the Materials Project"}], "energy_above_that_mixture_meV_per_atom": -14}, "structure": {"cell": {"a": 10.422, "b": 7.968, "c": 9.006, "beta": 117.13}, "sites": [["Na", "4e", 0, 0.1337, 0.25], ["Al", "4c", 0.25, 0.25, 0], ["H", "4d", 0.25, 0.25, 0.5], ["H", "8f", -0.0029, 0.3177, 0.9327], ["B", "4e", 0, 0.5312, 0.25], ["P", "8f", 0.2248, 0.0663, 0.6807], ["O", "8f", 0.0678, 0.3656, 0.9022], ["O", "8f", 0.1078, 0.42, 0.2424], ["O", "8f", 0.1624, 0.202, 0.543], ["O", "8f", 0.1771, 0.1092, 0.109], ["O", "8f", 0.1781, 0.098, 0.815]], "relaxed_in": "r²SCAN", "before_relaxation": {"source": "a measured one from the Crystallography Open Database", "space_group": "C2/c", "cell": {"a": 10.497, "b": 7.993, "c": 9.077, "beta": 117.26}, "sites": [["Na", "4e", 0, 0.1341, 0.25], ["Al", "4c", 0.25, 0.25, 0], ["H", "4d", 0.25, 0.25, 0.5], ["H", "8f", 0.022, 0.33, 0.929], ["B", "4e", 0, 0.5334, 0.25], ["P", "8f", 0.2255, 0.0656, 0.6822], ["O", "8f", 0.0677, 0.3635, 0.9], ["O", "8f", 0.1081, 0.4204, 0.2421], ["O", "8f", 0.1611, 0.201, 0.5462], ["O", "8f", 0.1783, 0.1085, 0.1098], ["O", "8f", 0.1805, 0.0961, 0.8163]]}}, "measured": ["Measured at an unlisted temperature: a = 10.497 Å, b = 7.993 Å, c = 9.077 Å and β = 117.26° (Koch and Kniep, Zeitschrift für Kristallographie - New Crystal Structures 214, 441, 1999; COD 8101622). The relaxed volume is 1.7% smaller. In the measured cell, the relaxed fractional coordinates put every atom but H within 0.04 Å of its measured place, and every H within 0.30 Å. A measured place of H is often rough, above all where it was found with X-rays, which hardly see H and put it too near the atom that it is bonded to."], "notes_on_the_results": {"notes": ["DFT reaches this structure both by itself and after a learned potential has taken the relaxation's first steps. No distortion of lower symmetry was looked for, except any that an order of spins or orbitals brings, so the crystal may be unstable against one.", "Through its 8 O, Na shares edges with 1 B and 2 P, and corners with 4 Al and 4 P. Through its 6 O, Al shares corners with 4 Na, 2 B and 4 P. Through its 4 O, B shares an edge with 1 Na, and corners with 2 Al and 2 P. Through its 4 O, P shares an edge with 1 Na, and corners with 2 Na, 2 Al and 1 B.", "The formation energy is relative to bcc Na, fcc Al, H₂ molecules, α-rhombohedral B, black P (measured enthalpies usually start from red P or else from white P, which lies higher) and O₂ molecules.", "The relaxed crystal is itself among the listed phases, one from the Materials Project, and the Materials Project or the COD lists a sample in its space group.", "No moments survive from a start with parallel spins.", "The band gap is direct, at Γ."]}, "run_times": {"relaxation_and_ground_state": ["The learned potential PET-MAD, first guess at the structure, which DFT may not use (36 atoms): 18 s on 4 vCPUs (AMD EPYC).", "r²SCAN single point, 3 runs (36 atoms): from 9 s (32 k-points, spin-polarised) to 12 s (128 k-points) on 16 vCPUs (AMD EPYC), summing to 32 s.", "r²SCAN relaxation, 2 runs (36 atoms): 9 s (18 k-points, 8 steps) and 10 s (32 k-points, 5 steps) on 16 vCPUs (AMD EPYC).", "r²SCAN single point with band energies (36 atoms, 32 k-points, bands at 91 k-points): 15 s on 16 vCPUs (AMD EPYC).", "r²SCAN single point with band energies (36 atoms, 32 k-points, bands at 5 k-points): 16 s on 4 vCPUs (AMD EPYC).", "Together these used 20 vCPU-minutes."]}}